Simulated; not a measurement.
{"formula": "La2Pt3Zn5", "space_group": "Ibam", "property": "Bader charges", "method": {"name": "r²SCAN, with Bader's analysis of the density", "program": "our DFT code", "known_error": "In our tests on over 100 crystals, our DFT code's and VASP's mean charges of an element differed by 0.01 e in the median, and by about 0.3 e at most, in perchlorates, where our DFT code's match a calculation with all the electrons."}, "notes": ["Sites are numbered by element in the order of the structure's list, and are given only where an element's atoms differ by 0.05 e or more.", "A Bader charge is not an oxidation state: in a salt it's usually smaller, and in an alloy it also counts how the atoms share the space.", "Our own script averages the atoms' charges, and gives any maximum of the density on a bond between two like atoms of a non-metal or metalloid to those atoms.", "Electrons between the atoms, as in an electride, count as an atom's unless the density has a maximum there.", "The values leave out spin–orbit coupling."], "structure": {"cell": {"a": 10.877, "b": 12.308, "c": 5.728}, "sites": [["La", "8j", 0.2273, 0.3679, 0], ["Pt", "4a", 0, 0, 0.25], ["Pt", "8j", 0.1184, 0.6411, 0], ["Zn", "4b", 0.5, 0, 0.25], ["Zn", "8g", 0, 0.2161, 0.25], ["Zn", "8j", 0.1527, 0.1035, 0]], "relaxed_in": "r²SCAN", "starting_structure": "a calculated one from the Alexandria database"}, "values": {"mean_charges_e": {"La": 1.61, "Pt": -1.27, "Zn": 0.11}, "charges_of_unlike_sites_e": {"Pt1": -1.0, "Pt2": -1.4, "Zn1": 0.24, "Zn2": 0.13, "Zn3": 0.03}, "mean_basin_volumes_Å3": {"La": 21.6, "Pt": 24.7, "Zn": 14.9}}, "ground_state": {"method": "r²SCAN", "program": "our DFT code", "energy_above_hull_meV_per_atom": 36, "magnetic_order": "none"}, "run_times": {"this_property": ["Our DFT code, r²SCAN single point with Bader charges (20 atoms, 288 k-points): 46 s on 16 vCPUs (Intel Xeon)."]}}